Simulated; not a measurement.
{"formula": "Cs2Li2RhO4", "space_group": "Immm", "property": "refractive index and optical absorption", "method": {"name": "r²SCAN by independent particles, moved to HSE06's gap, without excitons, local fields, phonons or spin–orbit coupling", "program": "dft", "known_error": "We have no test on magnets, and in our tests on 54 other crystals with direct gaps over 1.2 eV, it missed the refractive index measured below the gap by 3% on average."}, "notes": ["The onsets share the error of HSE06's gap. In our one test on a magnet of a 4d or 5d metal HSE06's gap was about 2 eV wider than the measured one, and in 44 magnetic insulators of 3d metals it missed by 0.7 eV on average.", "The remaining notes are on the crystal's structure and ground state.", "r²SCAN can choose the wrong magnetic order, or give one to a crystal that really has none."], "caution": "Some of these results are doubtful; see the notes after them.", "structure": {"cell": {"a": 3.501, "b": 6.233, "c": 13.296}, "sites": [["Cs", "4i", 0, 0, 0.3596], ["Li", "4i", 0, 0, 0.1215], ["Rh", "2b", 0, 0.5, 0.5], ["O", "4g", 0, 0.1975, 0], ["O", "4j", 0.5, 0, 0.1497]], "relaxed_in": "r²SCAN", "starting_structure": "a calculated one from the Alexandria database"}, "values": {"refractive_index_at_long_wavelengths": 2.1, "electronic_permittivity": 4.42, "refractive_index_at_589_nm": 2.26, "refractive_index_at_589_nm_by_polarisation": {"along a": 2.35, "along b": 1.99, "along c": 2.42}, "birefringence_at_long_wavelengths": 0.295, "birefringence_at_589_nm": 0.427, "abbe_number": null, "onset_of_direct_absorption_at_1_per_μm_eV": 2.65, "onset_above_band_gap_eV": 0.83, "onset_of_direct_absorption_at_10_per_μm_eV": 3.04, "direct_absorption_at_589_nm_per_μm": 0.23, "efficiency_of_an_ideal_solar_cell_0.5_μm_thick_by_direct_absorption_percent": 10.8}, "ground_state": {"method": "r²SCAN", "program": "dft", "energy_above_hull_meV_per_atom": 63, "magnetic_order": "antiferromagnetic"}, "notes_on_the_results": {"notes": ["Every transition is moved up by 1.42 eV, which makes the least direct gap 1.87 eV, as in HSE06. The band gap in HSE06 is 1.82 eV, and without phonons nothing is absorbed between the two.", "The transition across r²SCAN's least direct gap is forbidden or nearly so: its Kane energy 2|p|²/m is under 0.01 eV. No transition at that point up to 3.0 eV higher has a mean Kane energy of 1 eV.", "Direct absorption that is under 1 per μm, but can still matter in a thick piece, begins at the least direct gap of 1.87 eV.", "Some polarisation reaches 1 per μm at 1.87 eV, and each has done so by 3.01 eV. But they don't all reach it at once until 3.39 eV. By axis, it is first reached at 3.01 eV along a, 2.21 eV along b and 1.88 eV along c.", "Up to 9 eV, the mean ε₂, smoothed by 0.1 eV, has 6 peaks, of which the lowest in energy and the most prominent are 4.6 at 3.1 eV, 4.5 at 4.3 eV, 4.6 at 5.1 eV and 6.9 at 7.0 eV.", "Light of 589 nm lies above the direct gap, so the index there is the real part of a complex one, which we haven't tested and which can change fast with the wavelength. The mean index rises by 0.1641 from 656 to 486 nm, for an Abbe number of 7.7, which doesn't count, since the crystal absorbs at or near those wavelengths.", "Sunlight (AM1.5G) offers 19.2 mA/cm² above the band gap of 1.82 eV, of which a film 500 nm thick on a mirror, with no reflection at its front, absorbs 7.8 by direct transitions. With only the radiative loss of a perfect absorber with that gap, a film's efficiency would be 10.8%. That is as uncertain as the absorption near the edge.", "The shift exceeds the gap that it corrects, so the strength of the absorption near the edge is uncertain. Where that absorption is strong, the index is uncertain too, even at long wavelengths. In a magnet one shift for all transitions is crude, and those within an ion's own shell, which colour many such crystals, are missing.", "The order of its spins splits polarisations that the given structure makes alike, so the spread of the onsets is unsure, and the birefringence may owe something to that order.", "HSE06 can hold up moments and open a false gap in a compound of a 4d or 5d metal that is really a metal, as many ruthenates and molybdates are.", "The remaining notes are on the crystal's structure and ground state.", "The crystal's relaxation began in space group C2/m with 9 atoms in the primitive cell, and ended within 0.03 Å of the higher symmetry of space group Immm.", "Without a U, the gap in r²SCAN of a compound with moments on an open d shell can be several times too narrow.", "The ground state leaves out spin–orbit coupling, which is strong on Rh, and can change or remove the moments, and with them the order and any gap."]}, "run_times": {"this_property": ["HSE06 single point with band energies (18 atoms, 36 k-points, bands at 6 k-points, spin-polarised): 31 s on 16 vCPUs (Intel Xeon).", "r²SCAN single point with independent-particle optics (18 atoms, 144 k-points, 135 bands, k·p interpolation between the k-points, spin-polarised): 26 s on 16 vCPUs (AMD EPYC).", "r²SCAN single point with independent-particle optics (18 atoms, 144 k-points, 1 k-point for the optics, 32 empty bands, spin-polarised): 25 s on 16 vCPUs (Intel Xeon).", "Together these used 22 vCPU-minutes."]}}